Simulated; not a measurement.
{"formula": "CuWO4", "space_group": "P2_1/c", "property": "relaxed structure and formation energy", "method": {"name": "r²SCAN", "program": "dft", "known_error": "On oxides and halides in our tests, it missed measured formation enthalpies by 0.07 eV per atom and volumes by 1% on average. Its competing phases and elements may have used any of our builds. Put on one zero, their energies agreed within 0.13 meV per atom in nine of ten, but about one magnetic run in fifty ended in another state."}, "notes": ["A learned potential took the relaxation's first steps, and DFT finished it. No distortion of lower symmetry was looked for, except any that an order of spins or orbitals brings, so the crystal may be unstable against one.", "The values with spin–orbit coupling rest on a further run, with no atom moved and the spins started along c. All the others leave it out.", "The hull is built from a list of measured and predicted phases of these elements, in the same method. Most of those were relaxed by a learned potential and then loosely by DFT, which in a few left the potential's cell as it was.", "In our tests the cohesive energies of 22 transition metals missed by 0.4 eV per atom on average, and a compound carries its elements' errors in proportion.", "A label such as O1 counts that element's sites, in the structure's order.", "The formation energy is relative to fcc Cu, bcc W and O₂ molecules.", "Its gap is called direct or indirect in the zone of the magnetic cell, which is twice as large as the crystal's primitive cell and folds its bands.", "r²SCAN can choose the wrong magnetic order, or give one to a crystal that really has none."], "caution": "Some of these results are doubtful; see the notes after them.", "structure": {"cell": {"a": 5.366, "b": 4.636, "c": 5.608, "beta": 109.47}, "sites": [["Cu", "2a", 0, 0, 0], ["W", "2d", 0.5, 0, 0.5], ["O", "4e", 0.1907, 0.2033, 0.4181], ["O", "4e", 0.3547, 0.7081, 0.6809]], "relaxed_in": "r²SCAN", "before_relaxation": {"source": "a calculated one from the Open Quantum Materials Database", "space_group": "P2_1/c", "cell": {"a": 5.362, "b": 4.673, "c": 5.613, "beta": 110.14}, "sites": [["Cu", "2a", 0, 0, 0], ["W", "2d", 0.5, 0, 0.5], ["O", "4e", 0.1848, 0.1996, 0.4163], ["O", "4e", 0.3557, 0.7021, 0.6759]]}}, "values": {"formation_energy_eV_per_atom": -1.705, "energy_above_hull_meV_per_atom": 94, "cohesive_energy_eV_per_atom": 5.58, "band_gap_eV": 0.93, "gap_is_direct": true, "least_direct_gap_eV": 0.93, "density_g_per_cm3": 7.86, "volume_Å3_per_atom": 10.96, "magnetic_order": "antiferromagnetic", "kind_of_order_is_decided_in_this_method": true, "net_moment_μB_per_formula_unit": 0.0, "formation_energy_with_spin_orbit_eV_per_atom": -1.697, "band_gap_with_spin_orbit_eV": 0.92, "dimensions_of_bonding": 3, "is_polar": false, "nearest_neighbours_Å": {"W–O": 1.83, "Cu–O": 1.86}, "neighbours": {"Cu": "6 O (2 at 1.86, 2 at 2.07 and 2 at 2.42 Å)", "W": "6 O (2 at 1.83, 2 at 1.95 and 2 at 2.00 Å) [WO₆ octahedron]", "O1": "1 W at 1.83 Å and 2 Cu at 1.86 and 2.42 Å", "O2": "2 W at 1.95 and 2.00 Å and 1 Cu at 2.07 Å"}, "shortest_distances_of_other_pairs_Å": {"Cu–W": 3.17, "Cu–Cu": 3.64, "W–W": 3.64}, "lowest_mixture_of_other_formulas": [{"formula": "WO3", "space_group": "Pbcn", "share_of_atoms": 0.667, "formation_energy_eV_per_atom": -2.313, "structure_is_from": "the Materials Project"}, {"formula": "CuO", "space_group": "C2/c", "share_of_atoms": 0.333, "formation_energy_eV_per_atom": -0.771, "structure_is_from": "the Materials Project"}], "energy_above_that_mixture_meV_per_atom": 94}, "measured": ["Measured on CuWO4 (P-1): band gap 2.3 eV.", "Measured on CuWO4 (triclinic, wolframite-related, P-1): band gap 2.3 eV (300 K, optical absorption).", "Measured on CuWO4 (P-1): density 7.5 g/cm³ (298 K).", "Measured on CuWO4 (P-1): formation enthalpy -1105 kJ/mol (298 K).", "Measured on CuWO4 (P-1): optical gap 2.3 eV (from a fit that assumes an indirect gap, at room temperature, by optical absorption, on a single crystal).", "Measured on CuWO4 (P-1): volume 11.02 Å³/atom (diffraction).", "Measured on CuWO4 (P-1): volume 11.10 Å³/atom (diffraction)."], "notes_on_the_results": {"notes": ["Through its 6 O, Cu shares edges with 2 W, and corners with 4 Cu (Cu–O–Cu 116°) and 4 W. Through its 6 O, W shares edges with 2 Cu, and corners with 4 Cu and 4 W (W–O–W 134°).", "Another structure of this formula, a measured one (COD 2101692) in space group P-1, lies 89 meV per atom below the crystal. That structure has a formation energy of −1.794 eV per atom and 11.2 Å³ per atom, and is listed with 12 atoms in its primitive cell. On its own mesh of k-points, that structure's gap is 1.2 eV in r²SCAN (a full calculation may find another magnetic order, and a gap that differs by about 1 eV).", "Without a U, the gap in r²SCAN of a compound with moments on an open d shell can be several times too narrow."]}, "run_times": {"relaxation_and_ground_state": ["The learned potential PET-MAD, first guess at the structure, which DFT may not use (12 atoms): 14 s on 4 vCPUs (AMD EPYC).", "r²SCAN single point, 7 runs (12 atoms): from 10 s (150 k-points, light settings) to 18 s (160 k-points, spin-polarised, light settings) on 4 vCPUs (AMD EPYC), summing to 1.7 min.", "r²SCAN single point, 12 runs (spin-polarised): from 9 s (12 atoms, 288 k-points) to 21 s (24 atoms, 144 k-points) on 16 vCPUs (AMD EPYC), summing to 2.8 min.", "r²SCAN relaxation, 2 runs (spin-polarised): 14 s (12 atoms, 150 k-points, 7 steps) and 27 s (24 atoms, 144 k-points, 4 steps) on 16 vCPUs (AMD EPYC).", "r²SCAN single point with band energies, 3 runs (24 atoms, spin-polarised): from 10 s (48 k-points, bands at 11 k-points) to 28 s (144 k-points, bands at 158 k-points) on 16 vCPUs (AMD EPYC), summing to 58 s.", "r²SCAN+SOC single point with band energies (24 atoms, 48 k-points, bands at 11 k-points): 35 s on 16 vCPUs (AMD EPYC).", "Together these used 88 vCPU-minutes."]}}